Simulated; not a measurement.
{"series": "Exchange of H in MH4 with H2O, in the gas", "what_changes": "the central atom, M", "about": "These values are gathered from the members' own records, and the series may have further members that aren't given here. A pair of members is compared in the methods that have both. The methods disagree on it if two put it in opposite orders, each by more than any stated margin, and it's otherwise too close to tell if one is within that margin. Signs are counted likewise. A percentage is null where the mean size is within the margin. Agreement between methods doesn't show that they're right.", "quantities": [{"quantity": "the reaction's enthalpy at 298 K, in kJ/mol", "methods_and_checks": ["Single points, in Gaussian bases, on PBE0-D3(BJ) structures, with shared vibrational and spin–orbit terms. CCSD(T) is in a triple-zeta basis, with MP2's correction to quadruple zeta. A member may never have been made. The check that follows covers only the members that are marked as within it. On 30 measured exchange enthalpies (nearly all the mean, per ligand, of replacing all of a centre's halides, methyls or hydrides with HF or water), ωB97M-V is off by a mean of 5 kJ/mol (11%), and passes the marks that were set beforehand."], "members": [{"member": "TiH4", "ωB97M-V": -193.3, "PBE0-D3(BJ)": -192.9, "r²SCAN-D4": -208.5, "ωB97M(2)": -206.9, "CCSD(T)": -203.9}, {"member": "ZrH4", "ωB97M-V": -202.0, "PBE0-D3(BJ)": -196.2, "r²SCAN-D4": -208.8, "ωB97M(2)": -208.6, "CCSD(T)": -204.5}, {"member": "HfH4", "ωB97M-V": -206.4, "PBE0-D3(BJ)": -201.1, "r²SCAN-D4": -216.1, "ωB97M(2)": -212.8, "CCSD(T)": -217.3}, {"member": "VH4", "note": "CCSD(T) is unsure for VH4, whose T1 diagnostic is 0.046.", "ωB97M-V": -173.2, "PBE0-D3(BJ)": -175.0, "r²SCAN-D4": -192.6, "ωB97M(2)": -188.0, "CCSD(T)": -183.2}, {"member": "SiH4", "note": "It's within the check.", "ωB97M-V": -68.2, "PBE0-D3(BJ)": -60.8, "r²SCAN-D4": -71.6, "ωB97M(2)": -67.7, "CCSD(T)": -69.5}, {"member": "GeH4", "ωB97M-V": -0.8, "PBE0-D3(BJ)": 3.9, "r²SCAN-D4": -5.0, "ωB97M(2)": -2.8, "CCSD(T)": -1.6}], "agreement": {"margin": 4.0, "all methods": {"on_each_member's_sign": {"agree": 5, "disagree": 0, "too_close_to_tell": 1}, "on_each_pair's_order": {"agree": 14, "disagree": 0, "too_close_to_tell": 1}}, "PBE0-D3(BJ) against ωB97M-V": {"on_each_member's_sign": {"agree": 5, "disagree": 0, "too_close_to_tell": 1}, "on_each_pair's_order": {"agree": 14, "disagree": 0, "too_close_to_tell": 1}, "mean_difference": 3.63, "mean_absolute_difference_as_percent_of_the_mean_size": 3.0, "mean_absolute_difference_in_changes_between_members_as_percent_of_their_mean_size": 4.3}, "r²SCAN-D4 against ωB97M-V": {"on_each_member's_sign": {"agree": 5, "disagree": 0, "too_close_to_tell": 1}, "on_each_pair's_order": {"agree": 14, "disagree": 0, "too_close_to_tell": 1}, "mean_difference": -9.78, "mean_absolute_difference_as_percent_of_the_mean_size": 7.0, "mean_absolute_difference_in_changes_between_members_as_percent_of_their_mean_size": 8.0}, "ωB97M(2) against ωB97M-V": {"on_each_member's_sign": {"agree": 5, "disagree": 0, "too_close_to_tell": 1}, "on_each_pair's_order": {"agree": 14, "disagree": 0, "too_close_to_tell": 1}, "mean_difference": -7.15, "mean_absolute_difference_as_percent_of_the_mean_size": 5.2, "mean_absolute_difference_in_changes_between_members_as_percent_of_their_mean_size": 7.7}, "CCSD(T) against ωB97M-V": {"on_each_member's_sign": {"agree": 5, "disagree": 0, "too_close_to_tell": 1}, "on_each_pair's_order": {"agree": 14, "disagree": 0, "too_close_to_tell": 1}, "mean_difference": -6.02, "mean_absolute_difference_as_percent_of_the_mean_size": 4.3, "mean_absolute_difference_in_changes_between_members_as_percent_of_their_mean_size": 5.9}}}, {"quantity": "the saddle point's enthalpy over the separate reactants at 298 K, in kJ/mol", "methods_and_checks": ["Single points, in Gaussian bases, on PBE0-D3(BJ) structures, with shared vibrational and spin–orbit terms. CCSD(T) is in a triple-zeta basis, with MP2's correction to quadruple zeta. A member may never have been made. The check that follows covers only the members that are marked as within it. A check on 9 measured activation energies (of β-hydride elimination from alkyls of B, Al and Ga, and of the decay of SiH4, Si2H6 and GeH4) missed its marks, as only 5 gave a saddle in PBE0. With ωB97M-V added for such saddles, 9 of the same cases give one, and ωB97M-V is off by a mean of 10 kJ/mol (6.3%), and most on Si2H6, whose saddle lies under its products. Its changes between like molecules are 83% off, and too few are clear for a verdict. Any complex of the two reactants isn't calculated here. Where a Lewis acid meets a base such as NH3 or H2O, the barrier from their complex can be higher by 100 kJ/mol or more."], "members": [{"member": "TiH4", "note": "The saddle lies below the separate reactants, which first bind to each other.", "ωB97M-V": -50.0, "PBE0-D3(BJ)": -64.3, "r²SCAN-D4": -74.0, "ωB97M(2)": -59.5, "CCSD(T)": -60.2}, {"member": "ZrH4", "note": "The saddle lies below the separate reactants, which first bind to each other.", "ωB97M-V": -53.8, "PBE0-D3(BJ)": -63.7, "r²SCAN-D4": -73.3, "ωB97M(2)": -56.0, "CCSD(T)": -52.7}, {"member": "HfH4", "note": "The saddle lies below the separate reactants, which first bind to each other.", "ωB97M-V": -51.8, "PBE0-D3(BJ)": -60.4, "r²SCAN-D4": -70.8, "ωB97M(2)": -55.9, "CCSD(T)": -53.6}, {"member": "SiH4", "ωB97M-V": 153.6, "PBE0-D3(BJ)": 144.1, "r²SCAN-D4": 138.8, "ωB97M(2)": 161.3, "CCSD(T)": 164.4}, {"member": "GeH4", "ωB97M-V": 195.8, "PBE0-D3(BJ)": 184.9, "r²SCAN-D4": 179.0, "ωB97M(2)": 201.7, "CCSD(T)": 207.2}], "agreement": {"margin": 4.0, "all methods": {"on_each_member's_sign": {"agree": 5, "disagree": 0}, "on_each_pair's_order": {"agree": 7, "disagree": 0, "too_close_to_tell": 3}}, "PBE0-D3(BJ) against ωB97M-V": {"on_each_member's_sign": {"agree": 5, "disagree": 0}, "on_each_pair's_order": {"agree": 7, "disagree": 0, "too_close_to_tell": 3}, "mean_difference": -10.6, "mean_absolute_difference_as_percent_of_the_mean_size": 10.5, "mean_absolute_difference_in_changes_between_members_as_percent_of_their_mean_size": 1.8}, "r²SCAN-D4 against ωB97M-V": {"on_each_member's_sign": {"agree": 5, "disagree": 0}, "on_each_pair's_order": {"agree": 7, "disagree": 0, "too_close_to_tell": 3}, "mean_difference": -18.8, "mean_absolute_difference_as_percent_of_the_mean_size": 18.6, "mean_absolute_difference_in_changes_between_members_as_percent_of_their_mean_size": 3.0}, "ωB97M(2) against ωB97M-V": {"on_each_member's_sign": {"agree": 5, "disagree": 0}, "on_each_pair's_order": {"agree": 7, "disagree": 0, "too_close_to_tell": 3}, "mean_difference": -0.44, "mean_absolute_difference_as_percent_of_the_mean_size": 5.8, "mean_absolute_difference_in_changes_between_members_as_percent_of_their_mean_size": 6.3}, "CCSD(T) against ωB97M-V": {"on_each_member's_sign": {"agree": 5, "disagree": 0}, "on_each_pair's_order": {"agree": 7, "disagree": 0, "too_close_to_tell": 3}, "mean_difference": 2.26, "mean_absolute_difference_as_percent_of_the_mean_size": 7.0, "mean_absolute_difference_in_changes_between_members_as_percent_of_their_mean_size": 7.9}}}]}